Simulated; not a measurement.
{"series": "A film of polar (Pca2₁) Hf₀.₅Zr₀.₅O₂ (111), 6 cation planes thick, between Ru(0001) electrodes", "what_changes": "the film's strain in its plane", "about": "These values are gathered from the members' own records, and the series may have further members that aren't given here. A pair of members is compared in the methods that have both. The methods disagree on it if two put it in opposite orders, each by more than any stated margin, and it's otherwise too close to tell if one is within that margin. Signs are counted likewise. A percentage is null where the mean size is within the margin. Agreement between methods doesn't show that they're right.", "quantities": [{"quantity": "the electron barrier at the top electrode, with the polarisation pointing towards it, with HSE06's band edges, in eV", "methods_and_checks": ["Each is a shorted, periodic stack at 0 K, relaxed in r²SCAN+rVV10 in VASP from one domain, with interfaces that the learned potential PET-MAD proposed. The other methods are single points on that structure. The electrodes are strained onto the film, by amounts and in cells that can differ between members. An alloy is one ordered arrangement. A stack with an electrode of pure Fe, Co or Ni has collinear spin, and any other has no spin, even if it's magnetic. A barrier is the distance from the Fermi level to the film's band edge, extrapolated to its outermost cations along the straight line of the electrostatic potential at its middle's atoms, whose slope is the field. In a polar (001) fluorite that line is fitted with a tail from each face, which falls to 31% a plane, so its field is the one that the middle would have without the faces' distortions. The values with HSE06's edges are r²SCAN+rVV10's, moved by HSE06's shift of the edge in the film's bulk, so for one bulk their changes are r²SCAN+rVV10's own. These ideal interfaces miss our marks against measured ones, which are rough, oxidised and full of defects. Our 52 barriers with HSE06's edges are a mean of 0.6 eV (28%) off, counting three that we couldn't calculate as wholly wrong, and their changes between electrodes 0.47 eV (94%), with 71% of signs right. In GaN the Fermi level always came out too near the valence band, by up to 1.2 eV. In our own tests, HSE06 in the whole stack differed from its edges alone by a mean of 0.15 eV, and by up to 0.7 (25%). An electrode twice as thick moved two stacks' barriers by up to 0.07 eV (3%), and Quantum ESPRESSO matched VASP's PBEsol barriers to a mean of 0.01 eV (under 1%). Faces of nearly the same energy can have very different barriers, and the search can miss a lower one. Between HfO₂, Hf₀.₅Zr₀.₅O₂ and ZrO₂ on one electrode, beyond the usual shift between those films, 30% of the barriers differed by over 0.25 eV (14% of their mean), and the worst by 2.5 eV, which can reverse the change on switching. So such a difference may come from the face that was found, and not from the film or electrode."], "members": [{"member": "at −2% strain", "HSE06's edges on r²SCAN+rVV10's line-up": 2.45}, {"member": "at −1% strain", "HSE06's edges on r²SCAN+rVV10's line-up": 2.46}, {"member": "at the polar bulk's lattice", "HSE06's edges on r²SCAN+rVV10's line-up": 2.45}, {"member": "at +1% strain", "HSE06's edges on r²SCAN+rVV10's line-up": 2.44}, {"member": "at +2% strain", "HSE06's edges on r²SCAN+rVV10's line-up": 2.45}]}, {"quantity": "the electron barrier at the top electrode, with the polarisation pointing towards it, in eV", "methods_and_checks": ["Each is a shorted, periodic stack at 0 K, relaxed in r²SCAN+rVV10 in VASP from one domain, with interfaces that the learned potential PET-MAD proposed. The other methods are single points on that structure. The electrodes are strained onto the film, by amounts and in cells that can differ between members. An alloy is one ordered arrangement. A stack with an electrode of pure Fe, Co or Ni has collinear spin, and any other has no spin, even if it's magnetic. A barrier is the distance from the Fermi level to the film's band edge, extrapolated to its outermost cations along the straight line of the electrostatic potential at its middle's atoms, whose slope is the field. In a polar (001) fluorite that line is fitted with a tail from each face, which falls to 31% a plane, so its field is the one that the middle would have without the faces' distortions. These ideal interfaces miss our marks against measured ones, which are rough, oxidised and full of defects. Our 52 barriers with HSE06's edges are a mean of 0.6 eV (28%) off, counting three that we couldn't calculate as wholly wrong, and their changes between electrodes 0.47 eV (94%), with 71% of signs right. In GaN the Fermi level always came out too near the valence band, by up to 1.2 eV. In our own tests, HSE06 in the whole stack differed from its edges alone by a mean of 0.15 eV, and by up to 0.7 (25%). An electrode twice as thick moved two stacks' barriers by up to 0.07 eV (3%), and Quantum ESPRESSO matched VASP's PBEsol barriers to a mean of 0.01 eV (under 1%). Faces of nearly the same energy can have very different barriers, and the search can miss a lower one. Between HfO₂, Hf₀.₅Zr₀.₅O₂ and ZrO₂ on one electrode, beyond the usual shift between those films, 30% of the barriers differed by over 0.25 eV (14% of their mean), and the worst by 2.5 eV, which can reverse the change on switching. So such a difference may come from the face that was found, and not from the film or electrode."], "members": [{"member": "at −2% strain", "r²SCAN+rVV10": 2.04, "PBEsol": 1.75, "LDA": 1.7, "RPBE": 1.85, "TASK": 2.43}, {"member": "at −1% strain", "r²SCAN+rVV10": 2.04, "PBEsol": 1.76, "LDA": 1.7, "RPBE": 1.83, "TASK": 2.42}, {"member": "at the polar bulk's lattice", "r²SCAN+rVV10": 2.02, "PBEsol": 1.74, "LDA": 1.68, "RPBE": 1.81, "TASK": 2.4}, {"member": "at +1% strain", "r²SCAN+rVV10": 2.02, "PBEsol": 1.74, "LDA": 1.68, "RPBE": 1.81, "TASK": 2.4}, {"member": "at +2% strain", "r²SCAN+rVV10": 2.03, "PBEsol": 1.75, "LDA": 1.69, "RPBE": 1.82, "TASK": 2.42}], "agreement": {"margin": 0.05, "all methods": {"on_each_member's_sign": {"agree": 5, "disagree": 0}, "on_each_pair's_order": {"agree": 0, "disagree": 0, "too_close_to_tell": 10}}, "PBEsol against r²SCAN+rVV10": {"on_each_member's_sign": {"agree": 5, "disagree": 0}, "on_each_pair's_order": {"agree": 0, "disagree": 0, "too_close_to_tell": 10}, "mean_difference": -0.282, "mean_absolute_difference_as_percent_of_the_mean_size": 13.9, "mean_absolute_difference_in_changes_between_members_as_percent_of_their_mean_size": null}, "LDA against r²SCAN+rVV10": {"on_each_member's_sign": {"agree": 5, "disagree": 0}, "on_each_pair's_order": {"agree": 0, "disagree": 0, "too_close_to_tell": 10}, "mean_difference": -0.34, "mean_absolute_difference_as_percent_of_the_mean_size": 16.7, "mean_absolute_difference_in_changes_between_members_as_percent_of_their_mean_size": null}, "RPBE against r²SCAN+rVV10": {"on_each_member's_sign": {"agree": 5, "disagree": 0}, "on_each_pair's_order": {"agree": 0, "disagree": 0, "too_close_to_tell": 10}, "mean_difference": -0.206, "mean_absolute_difference_as_percent_of_the_mean_size": 10.1, "mean_absolute_difference_in_changes_between_members_as_percent_of_their_mean_size": null}, "TASK against r²SCAN+rVV10": {"on_each_member's_sign": {"agree": 5, "disagree": 0}, "on_each_pair's_order": {"agree": 0, "disagree": 0, "too_close_to_tell": 10}, "mean_difference": 0.384, "mean_absolute_difference_as_percent_of_the_mean_size": 18.9, "mean_absolute_difference_in_changes_between_members_as_percent_of_their_mean_size": null}}}, {"quantity": "the electron barrier at the top electrode, with the polarisation pointing away from it, with HSE06's band edges, in eV", "methods_and_checks": ["Each is a shorted, periodic stack at 0 K, relaxed in r²SCAN+rVV10 in VASP from one domain, with interfaces that the learned potential PET-MAD proposed. The other methods are single points on that structure. The electrodes are strained onto the film, by amounts and in cells that can differ between members. An alloy is one ordered arrangement. A stack with an electrode of pure Fe, Co or Ni has collinear spin, and any other has no spin, even if it's magnetic. A barrier is the distance from the Fermi level to the film's band edge, extrapolated to its outermost cations along the straight line of the electrostatic potential at its middle's atoms, whose slope is the field. In a polar (001) fluorite that line is fitted with a tail from each face, which falls to 31% a plane, so its field is the one that the middle would have without the faces' distortions. The values with HSE06's edges are r²SCAN+rVV10's, moved by HSE06's shift of the edge in the film's bulk, so for one bulk their changes are r²SCAN+rVV10's own. These ideal interfaces miss our marks against measured ones, which are rough, oxidised and full of defects. Our 52 barriers with HSE06's edges are a mean of 0.6 eV (28%) off, counting three that we couldn't calculate as wholly wrong, and their changes between electrodes 0.47 eV (94%), with 71% of signs right. In GaN the Fermi level always came out too near the valence band, by up to 1.2 eV. In our own tests, HSE06 in the whole stack differed from its edges alone by a mean of 0.15 eV, and by up to 0.7 (25%). An electrode twice as thick moved two stacks' barriers by up to 0.07 eV (3%), and Quantum ESPRESSO matched VASP's PBEsol barriers to a mean of 0.01 eV (under 1%). Faces of nearly the same energy can have very different barriers, and the search can miss a lower one. Between HfO₂, Hf₀.₅Zr₀.₅O₂ and ZrO₂ on one electrode, beyond the usual shift between those films, 30% of the barriers differed by over 0.25 eV (14% of their mean), and the worst by 2.5 eV, which can reverse the change on switching. So such a difference may come from the face that was found, and not from the film or electrode."], "members": [{"member": "at −2% strain", "HSE06's edges on r²SCAN+rVV10's line-up": 2.21}, {"member": "at −1% strain", "HSE06's edges on r²SCAN+rVV10's line-up": 2.23}, {"member": "at the polar bulk's lattice", "HSE06's edges on r²SCAN+rVV10's line-up": 2.24}, {"member": "at +1% strain", "HSE06's edges on r²SCAN+rVV10's line-up": 2.25}, {"member": "at +2% strain", "HSE06's edges on r²SCAN+rVV10's line-up": 2.27}]}, {"quantity": "the electron barrier at the top electrode, with the polarisation pointing away from it, in eV", "methods_and_checks": ["Each is a shorted, periodic stack at 0 K, relaxed in r²SCAN+rVV10 in VASP from one domain, with interfaces that the learned potential PET-MAD proposed. The other methods are single points on that structure. The electrodes are strained onto the film, by amounts and in cells that can differ between members. An alloy is one ordered arrangement. A stack with an electrode of pure Fe, Co or Ni has collinear spin, and any other has no spin, even if it's magnetic. A barrier is the distance from the Fermi level to the film's band edge, extrapolated to its outermost cations along the straight line of the electrostatic potential at its middle's atoms, whose slope is the field. In a polar (001) fluorite that line is fitted with a tail from each face, which falls to 31% a plane, so its field is the one that the middle would have without the faces' distortions. These ideal interfaces miss our marks against measured ones, which are rough, oxidised and full of defects. Our 52 barriers with HSE06's edges are a mean of 0.6 eV (28%) off, counting three that we couldn't calculate as wholly wrong, and their changes between electrodes 0.47 eV (94%), with 71% of signs right. In GaN the Fermi level always came out too near the valence band, by up to 1.2 eV. In our own tests, HSE06 in the whole stack differed from its edges alone by a mean of 0.15 eV, and by up to 0.7 (25%). An electrode twice as thick moved two stacks' barriers by up to 0.07 eV (3%), and Quantum ESPRESSO matched VASP's PBEsol barriers to a mean of 0.01 eV (under 1%). Faces of nearly the same energy can have very different barriers, and the search can miss a lower one. Between HfO₂, Hf₀.₅Zr₀.₅O₂ and ZrO₂ on one electrode, beyond the usual shift between those films, 30% of the barriers differed by over 0.25 eV (14% of their mean), and the worst by 2.5 eV, which can reverse the change on switching. So such a difference may come from the face that was found, and not from the film or electrode."], "members": [{"member": "at −2% strain", "r²SCAN+rVV10": 1.8, "PBEsol": 1.54, "LDA": 1.49, "RPBE": 1.63, "TASK": 2.17}, {"member": "at −1% strain", "r²SCAN+rVV10": 1.81, "PBEsol": 1.55, "LDA": 1.5, "RPBE": 1.62, "TASK": 2.17}, {"member": "at the polar bulk's lattice", "r²SCAN+rVV10": 1.82, "PBEsol": 1.56, "LDA": 1.5, "RPBE": 1.62, "TASK": 2.18}, {"member": "at +1% strain", "r²SCAN+rVV10": 1.83, "PBEsol": 1.56, "LDA": 1.5, "RPBE": 1.63, "TASK": 2.2}, {"member": "at +2% strain", "r²SCAN+rVV10": 1.85, "PBEsol": 1.58, "LDA": 1.52, "RPBE": 1.66, "TASK": 2.23}], "agreement": {"margin": 0.05, "all methods": {"on_each_member's_sign": {"agree": 5, "disagree": 0}, "on_each_pair's_order": {"agree": 0, "disagree": 0, "too_close_to_tell": 10}}, "PBEsol against r²SCAN+rVV10": {"on_each_member's_sign": {"agree": 5, "disagree": 0}, "on_each_pair's_order": {"agree": 0, "disagree": 0, "too_close_to_tell": 10}, "mean_difference": -0.264, "mean_absolute_difference_as_percent_of_the_mean_size": 14.5, "mean_absolute_difference_in_changes_between_members_as_percent_of_their_mean_size": null}, "LDA against r²SCAN+rVV10": {"on_each_member's_sign": {"agree": 5, "disagree": 0}, "on_each_pair's_order": {"agree": 0, "disagree": 0, "too_close_to_tell": 10}, "mean_difference": -0.32, "mean_absolute_difference_as_percent_of_the_mean_size": 17.6, "mean_absolute_difference_in_changes_between_members_as_percent_of_their_mean_size": null}, "RPBE against r²SCAN+rVV10": {"on_each_member's_sign": {"agree": 5, "disagree": 0}, "on_each_pair's_order": {"agree": 0, "disagree": 0, "too_close_to_tell": 10}, "mean_difference": -0.19, "mean_absolute_difference_as_percent_of_the_mean_size": 10.4, "mean_absolute_difference_in_changes_between_members_as_percent_of_their_mean_size": null}, "TASK against r²SCAN+rVV10": {"on_each_member's_sign": {"agree": 5, "disagree": 0}, "on_each_pair's_order": {"agree": 0, "disagree": 0, "too_close_to_tell": 10}, "mean_difference": 0.368, "mean_absolute_difference_as_percent_of_the_mean_size": 20.2, "mean_absolute_difference_in_changes_between_members_as_percent_of_their_mean_size": null}}}, {"quantity": "the upward polarisation in the film's middle, as a share of the bulk's at the same strain, after relaxing from the upward state", "methods_and_checks": ["Each is a shorted, periodic stack at 0 K, relaxed in r²SCAN+rVV10 in VASP from one domain, with interfaces that the learned potential PET-MAD proposed. The other methods are single points on that structure. The electrodes are strained onto the film, by amounts and in cells that can differ between members. An alloy is one ordered arrangement. A stack with an electrode of pure Fe, Co or Ni has collinear spin, and any other has no spin, even if it's magnetic. The barriers' changes on switching also miss our mark. Eight are a mean of 0.7 eV (130%) from measured ones, which is worse than guessing no change. SrRuO₃'s screening length on BaTiO₃ is 2.1 and 3.4 times two measured ones. An electrode twice as thick moved two stacks' changes by 0.05 eV (14 and 10%). Faces of nearly the same energy can have very different barriers, and the search can miss a lower one. Between HfO₂, Hf₀.₅Zr₀.₅O₂ and ZrO₂ on one electrode, beyond the usual shift between those films, 30% of the barriers differed by over 0.25 eV (14% of their mean), and the worst by 2.5 eV, which can reverse the change on switching. So such a difference may come from the face that was found, and not from the film or electrode."], "members": [{"member": "at −2% strain", "r²SCAN+rVV10": 1.08}, {"member": "at −1% strain", "r²SCAN+rVV10": 1.08}, {"member": "at the polar bulk's lattice", "r²SCAN+rVV10": 1.09}, {"member": "at +1% strain", "r²SCAN+rVV10": 1.1}, {"member": "at +2% strain", "r²SCAN+rVV10": 1.12}]}, {"quantity": "the top electrode's electron barrier with the polarisation pointing away from it, less that with it pointing towards it, in eV", "methods_and_checks": ["Each is a shorted, periodic stack at 0 K, relaxed in r²SCAN+rVV10 in VASP from one domain, with interfaces that the learned potential PET-MAD proposed. The other methods are single points on that structure. The electrodes are strained onto the film, by amounts and in cells that can differ between members. An alloy is one ordered arrangement. A stack with an electrode of pure Fe, Co or Ni has collinear spin, and any other has no spin, even if it's magnetic. A barrier is the distance from the Fermi level to the film's band edge, extrapolated to its outermost cations along the straight line of the electrostatic potential at its middle's atoms, whose slope is the field. In a polar (001) fluorite that line is fitted with a tail from each face, which falls to 31% a plane, so its field is the one that the middle would have without the faces' distortions. A cubic electrode on a perovskite starts from one registry in both polarities, and otherwise each polarity has its own lowest interfaces. A change in their bonding can outweigh the imperfect screening, and reverse the sign. The barriers' changes on switching also miss our mark. Eight are a mean of 0.7 eV (130%) from measured ones, which is worse than guessing no change. SrRuO₃'s screening length on BaTiO₃ is 2.1 and 3.4 times two measured ones. An electrode twice as thick moved two stacks' changes by 0.05 eV (14 and 10%). Faces of nearly the same energy can have very different barriers, and the search can miss a lower one. Between HfO₂, Hf₀.₅Zr₀.₅O₂ and ZrO₂ on one electrode, beyond the usual shift between those films, 30% of the barriers differed by over 0.25 eV (14% of their mean), and the worst by 2.5 eV, which can reverse the change on switching. So such a difference may come from the face that was found, and not from the film or electrode."], "members": [{"member": "at −2% strain", "r²SCAN+rVV10": -0.23, "PBEsol": -0.2, "LDA": -0.2, "RPBE": -0.21, "TASK": -0.26}, {"member": "at −1% strain", "r²SCAN+rVV10": -0.23, "PBEsol": -0.2, "LDA": -0.2, "RPBE": -0.21, "TASK": -0.25}, {"member": "at the polar bulk's lattice", "r²SCAN+rVV10": -0.21, "PBEsol": -0.19, "LDA": -0.18, "RPBE": -0.19, "TASK": -0.22}, {"member": "at +1% strain", "r²SCAN+rVV10": -0.19, "PBEsol": -0.18, "LDA": -0.18, "RPBE": -0.18, "TASK": -0.21}, {"member": "at +2% strain", "r²SCAN+rVV10": -0.18, "PBEsol": -0.17, "LDA": -0.17, "RPBE": -0.17, "TASK": -0.19}], "agreement": {"margin": 0.05, "all methods": {"on_each_member's_sign": {"agree": 5, "disagree": 0}, "on_each_pair's_order": {"agree": 0, "disagree": 0, "too_close_to_tell": 10}}, "PBEsol against r²SCAN+rVV10": {"on_each_member's_sign": {"agree": 5, "disagree": 0}, "on_each_pair's_order": {"agree": 0, "disagree": 0, "too_close_to_tell": 10}, "mean_difference": 0.02, "mean_absolute_difference_as_percent_of_the_mean_size": 9.6, "mean_absolute_difference_in_changes_between_members_as_percent_of_their_mean_size": null}, "LDA against r²SCAN+rVV10": {"on_each_member's_sign": {"agree": 5, "disagree": 0}, "on_each_pair's_order": {"agree": 0, "disagree": 0, "too_close_to_tell": 10}, "mean_difference": 0.022, "mean_absolute_difference_as_percent_of_the_mean_size": 10.6, "mean_absolute_difference_in_changes_between_members_as_percent_of_their_mean_size": null}, "RPBE against r²SCAN+rVV10": {"on_each_member's_sign": {"agree": 5, "disagree": 0}, "on_each_pair's_order": {"agree": 0, "disagree": 0, "too_close_to_tell": 10}, "mean_difference": 0.016, "mean_absolute_difference_as_percent_of_the_mean_size": 7.7, "mean_absolute_difference_in_changes_between_members_as_percent_of_their_mean_size": null}, "TASK against r²SCAN+rVV10": {"on_each_member's_sign": {"agree": 5, "disagree": 0}, "on_each_pair's_order": {"agree": 0, "disagree": 0, "too_close_to_tell": 10}, "mean_difference": -0.018, "mean_absolute_difference_as_percent_of_the_mean_size": 8.7, "mean_absolute_difference_in_changes_between_members_as_percent_of_their_mean_size": null}}}, {"quantity": "the top electrode's effective screening length, in Å", "methods_and_checks": ["Each is a shorted, periodic stack at 0 K, relaxed in r²SCAN+rVV10 in VASP from one domain, with interfaces that the learned potential PET-MAD proposed. The other methods are single points on that structure. The electrodes are strained onto the film, by amounts and in cells that can differ between members. An alloy is one ordered arrangement. A stack with an electrode of pure Fe, Co or Ni has collinear spin, and any other has no spin, even if it's magnetic. A barrier is the distance from the Fermi level to the film's band edge, extrapolated to its outermost cations along the straight line of the electrostatic potential at its middle's atoms, whose slope is the field. In a polar (001) fluorite that line is fitted with a tail from each face, which falls to 31% a plane, so its field is the one that the middle would have without the faces' distortions. The effective screening length is ε₀ times the barrier's change on switching, over the displacement field's. A cubic electrode on a perovskite starts from one registry in both polarities, and otherwise each polarity has its own lowest interfaces. A change in their bonding can outweigh the imperfect screening, and reverse the sign. The barriers' changes on switching also miss our mark. Eight are a mean of 0.7 eV (130%) from measured ones, which is worse than guessing no change. SrRuO₃'s screening length on BaTiO₃ is 2.1 and 3.4 times two measured ones. An electrode twice as thick moved two stacks' changes by 0.05 eV (14 and 10%). Faces of nearly the same energy can have very different barriers, and the search can miss a lower one. Between HfO₂, Hf₀.₅Zr₀.₅O₂ and ZrO₂ on one electrode, beyond the usual shift between those films, 30% of the barriers differed by over 0.25 eV (14% of their mean), and the worst by 2.5 eV, which can reverse the change on switching. So such a difference may come from the face that was found, and not from the film or electrode."], "members": [{"member": "at −2% strain", "r²SCAN+rVV10": -0.026}, {"member": "at −1% strain", "r²SCAN+rVV10": -0.027}, {"member": "at the polar bulk's lattice", "r²SCAN+rVV10": -0.026}, {"member": "at +1% strain", "r²SCAN+rVV10": -0.026}, {"member": "at +2% strain", "r²SCAN+rVV10": -0.026}]}, {"quantity": "the field along the polarisation, in MV/cm", "methods_and_checks": ["Each is a shorted, periodic stack at 0 K, relaxed in r²SCAN+rVV10 in VASP from one domain, with interfaces that the learned potential PET-MAD proposed. The other methods are single points on that structure. The electrodes are strained onto the film, by amounts and in cells that can differ between members. An alloy is one ordered arrangement. A stack with an electrode of pure Fe, Co or Ni has collinear spin, and any other has no spin, even if it's magnetic. A barrier is the distance from the Fermi level to the film's band edge, extrapolated to its outermost cations along the straight line of the electrostatic potential at its middle's atoms, whose slope is the field. In a polar (001) fluorite that line is fitted with a tail from each face, which falls to 31% a plane, so its field is the one that the middle would have without the faces' distortions. A cubic electrode on a perovskite starts from one registry in both polarities, and otherwise each polarity has its own lowest interfaces. A change in their bonding can outweigh the imperfect screening, and reverse the sign. The barriers' changes on switching also miss our mark. Eight are a mean of 0.7 eV (130%) from measured ones, which is worse than guessing no change. SrRuO₃'s screening length on BaTiO₃ is 2.1 and 3.4 times two measured ones. An electrode twice as thick moved two stacks' changes by 0.05 eV (14 and 10%). Faces of nearly the same energy can have very different barriers, and the search can miss a lower one. Between HfO₂, Hf₀.₅Zr₀.₅O₂ and ZrO₂ on one electrode, beyond the usual shift between those films, 30% of the barriers differed by over 0.25 eV (14% of their mean), and the worst by 2.5 eV, which can reverse the change on switching. So such a difference may come from the face that was found, and not from the film or electrode."], "members": [{"member": "at −2% strain", "r²SCAN+rVV10": 1.56, "PBEsol": 1.36, "LDA": 1.36, "RPBE": 1.4, "TASK": 1.71}, {"member": "at −1% strain", "r²SCAN+rVV10": 1.56, "PBEsol": 1.37, "LDA": 1.35, "RPBE": 1.39, "TASK": 1.68}, {"member": "at the polar bulk's lattice", "r²SCAN+rVV10": 1.41, "PBEsol": 1.27, "LDA": 1.24, "RPBE": 1.26, "TASK": 1.5}, {"member": "at +1% strain", "r²SCAN+rVV10": 1.33, "PBEsol": 1.24, "LDA": 1.21, "RPBE": 1.22, "TASK": 1.41}, {"member": "at +2% strain", "r²SCAN+rVV10": 1.27, "PBEsol": 1.16, "LDA": 1.15, "RPBE": 1.15, "TASK": 1.31}], "agreement": {"margin": 0.3, "all methods": {"on_each_member's_sign": {"agree": 5, "disagree": 0}, "on_each_pair's_order": {"agree": 0, "disagree": 0, "too_close_to_tell": 10}}, "PBEsol against r²SCAN+rVV10": {"on_each_member's_sign": {"agree": 5, "disagree": 0}, "on_each_pair's_order": {"agree": 0, "disagree": 0, "too_close_to_tell": 10}, "mean_difference": -0.146, "mean_absolute_difference_as_percent_of_the_mean_size": 10.2, "mean_absolute_difference_in_changes_between_members_as_percent_of_their_mean_size": null}, "LDA against r²SCAN+rVV10": {"on_each_member's_sign": {"agree": 5, "disagree": 0}, "on_each_pair's_order": {"agree": 0, "disagree": 0, "too_close_to_tell": 10}, "mean_difference": -0.164, "mean_absolute_difference_as_percent_of_the_mean_size": 11.5, "mean_absolute_difference_in_changes_between_members_as_percent_of_their_mean_size": null}, "RPBE against r²SCAN+rVV10": {"on_each_member's_sign": {"agree": 5, "disagree": 0}, "on_each_pair's_order": {"agree": 0, "disagree": 0, "too_close_to_tell": 10}, "mean_difference": -0.142, "mean_absolute_difference_as_percent_of_the_mean_size": 10.0, "mean_absolute_difference_in_changes_between_members_as_percent_of_their_mean_size": null}, "TASK against r²SCAN+rVV10": {"on_each_member's_sign": {"agree": 5, "disagree": 0}, "on_each_pair's_order": {"agree": 0, "disagree": 0, "too_close_to_tell": 10}, "mean_difference": 0.096, "mean_absolute_difference_as_percent_of_the_mean_size": 6.7, "mean_absolute_difference_in_changes_between_members_as_percent_of_their_mean_size": null}}}]}